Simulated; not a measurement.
{"formula": "PdV2O6", "space_group": "C2/m", "property": "electric field gradients and quadrupole couplings", "method": {"name": "r²SCAN", "program": "dft", "known_error": "In our tests on 74 crystals, 83 quadrupole couplings of various elements lay typically 10% from the measured ones, and within 25% four times in five, though small ones can be far off."}, "notes": ["The gradients are for atoms at rest. Vzz is the tensor's principal value of largest size. A coupling is the size of eQVzz/h, for the isotope's tabulated quadrupole moment Q (Stone, IAEA, INDC(NDS)-0833, 2021). A site's number counts its element's sites in the structure's order."], "caution": "The crystal's structure or ground state is in some doubt; see the notes after the results.", "values": {"sites": {"Pd": {"Vzz_1e21_V_per_m2": null}, "V": {"Vzz_1e21_V_per_m2": 4.24, "asymmetry": 0.02, "Vzz_axis": "at 24° to its shortest bond (to O)", "isotope": "51V", "quadrupole_coupling_size_MHz": 5.34, "highest_NQR_line_MHz": 1.14}, "O1": {"Vzz_1e21_V_per_m2": 6.82, "asymmetry": 0.33, "isotope": "17O", "quadrupole_coupling_size_MHz": 4.22, "highest_NQR_line_MHz": 1.24}, "O2": {"Vzz_1e21_V_per_m2": 4.52, "asymmetry": 0.77, "isotope": "17O", "quadrupole_coupling_size_MHz": 2.8, "highest_NQR_line_MHz": 0.769}, "O3": {"Vzz_1e21_V_per_m2": -3.71, "asymmetry": 0.74, "isotope": "17O", "quadrupole_coupling_size_MHz": 2.3, "highest_NQR_line_MHz": 0.635}}}, "structure": {"cell": {"a": 9.265, "b": 3.577, "c": 6.471, "beta": 110.94}, "sites": [["Pd", "2a", 0, 0, 0], ["V", "4i", 0.1911, 0, 0.6482], ["O", "4i", 0.0261, 0, 0.713], ["O", "4i", 0.3025, 0, 0.4277], ["O", "4i", 0.3391, 0, 0.8879]], "relaxed_in": "r²SCAN", "starting_structure": "a calculated one from the Alexandria database"}, "ground_state": {"method": "r²SCAN", "program": "dft", "energy_above_hull_meV_per_atom": 47, "magnetic_order": "none"}, "notes_on_the_results": {"notes": ["In 10²¹ V/m², Vzz comes out as +25.6 (asymmetry 0.45) at Pd. That isn't given as a value, since it's what is left of large parts that cancel, on which our codes have disagreed.", "By Löwdin's projections, V's d orbitals hold 3.22 electrons, and dxy + dx²−y² − (dxz + dyz)/2 − dz² is −0.02, with z along the axis of Vzz. These counts move charge from anions to cations, so they compare only between sites with like neighbours, and to about 0.03 electron. A positive imbalance makes Vzz more positive, but uneven p orbitals, which aren't counted, often outweigh it.", "The remaining notes are on the crystal's structure and ground state.", "Another structure of this formula, one from Alexandria in space group C2/c, lies 26 meV per atom below the crystal.", "In r²SCAN, a gap as narrow as this crystal's is often half the real one, or less."]}, "run_times": {"this_property": ["r²SCAN single point with electric field gradients (9 atoms, 450 k-points): 12 s on 4 vCPUs (Intel Xeon).", "r²SCAN single point (9 atoms, 450 k-points): 29 s on 4 vCPUs (Intel Xeon).", "Together these used 2.7 vCPU-minutes."]}}